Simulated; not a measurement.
{"formula": "Zr3Ir2AuZn3", "space_group": "P-62m", "property": "relaxed structure and formation energy", "method": {"name": "r²SCAN", "program": "dft", "known_error": "On alloys and other crystals with few anions or none in our tests, it missed measured formation enthalpies by 0.05 eV per atom and volumes by 1.5% on average. Its competing phases and elements may have used any of our builds. Put on one zero, their energies agreed within 0.13 meV per atom in nine of ten, but about one magnetic run in fifty ended in another state."}, "notes": ["A learned potential took the relaxation's first steps, and DFT finished it. No distortion of lower symmetry was looked for, except any that an order of spins or orbitals brings, so the crystal may be unstable against one.", "The values with spin–orbit coupling rest on a further run, with no atom moved. All the others leave it out.", "The hull is built from a list of measured and predicted phases of these elements, in the same method. Most of those were relaxed by a learned potential and then loosely by DFT, which in a few left the potential's cell as it was.", "In our tests the cohesive energies of 22 transition metals missed by 0.4 eV per atom on average, and a compound carries its elements' errors in proportion.", "The states at the Fermi level are averaged over about 0.1 eV.", "The formation energy is relative to ω-Zr (lower in r²SCAN than its usual form), fcc Ir, fcc Au and hcp Zn.", "Our list of phases has no other structure of this formula, so none was compared."], "values": {"formation_energy_eV_per_atom": -0.707, "energy_above_hull_meV_per_atom": 12, "cohesive_energy_eV_per_atom": 5.06, "band_gap_eV": 0.0, "states_at_fermi_level_per_eV_per_atom": 0.51, "unenhanced_sommerfeld_coefficient_mJ_per_K2_per_mol_of_atoms": 1.21, "density_g_per_cm3": 11.22, "volume_Å3_per_atom": 17.29, "magnetic_order": "none", "formation_energy_with_spin_orbit_eV_per_atom": -0.715, "band_gap_with_spin_orbit_eV": 0.0, "states_at_fermi_level_with_spin_orbit_per_eV_per_atom": 0.49, "dimensions_of_bonding": 3, "is_polar": false, "nearest_neighbours_Å": {"Au–Zn": 2.62, "Ir–Zn": 2.69, "Zr–Ir": 2.79}, "neighbours": {"Zr": "4 Ir at 2.79 Å, 6 Zn (2 at 2.89 and 4 at 3.11 Å), 1 Au at 2.96 Å and 2 Zr at 3.34 Å", "Ir": "3 Zn at 2.69 Å, 6 Zr at 2.79 Å and 2 Ir at 3.34 Å", "Au": "6 Zn at 2.62 Å and 3 Zr at 2.96 Å", "Zn": "2 Au at 2.62 Å, 2 Ir at 2.69 Å and 6 Zr (2 at 2.89 and 4 at 3.11 Å)"}, "shortest_distances_of_other_pairs_Å": {"Au–Au": 3.34, "Zn–Zn": 3.34}, "lowest_mixture_of_other_formulas": [{"formula": "ZrIrZn", "space_group": "Cmcm", "share_of_atoms": 0.667, "formation_energy_eV_per_atom": -0.81, "structure_is_from": "Alexandria"}, {"formula": "ZrAuZn", "space_group": "P6_3/mmc", "share_of_atoms": 0.333, "formation_energy_eV_per_atom": -0.536, "structure_is_from": "Alexandria"}], "energy_above_that_mixture_meV_per_atom": 12}, "structure": {"cell": {"a": 7.338, "c": 3.336}, "sites": [["Zr", "3f", 0.4037, 0, 0], ["Ir", "2d", "1/3", "2/3", 0.5], ["Au", "1a", 0, 0, 0], ["Zn", "3g", 0.725, 0, 0.5]], "relaxed_in": "r²SCAN", "before_relaxation": {"source": "a calculated one from the Open Quantum Materials Database", "space_group": "P-62m", "cell": {"a": 7.418, "c": 3.335}, "sites": [["Zr", "3f", 0.4014, 0, 0], ["Ir", "2d", "1/3", "2/3", 0.5], ["Au", "1a", 0, 0, 0], ["Zn", "3g", 0.7228, 0, 0.5]]}}, "notes_on_the_results": {"notes": ["The relaxed crystal is itself among the listed phases, one from OQMD.", "No lower state came from starting with parallel or opposed spins."]}, "run_times": {"relaxation_and_ground_state": ["The learned potential PET-MAD, first guess at the structure, which DFT may not use (9 atoms): 79 s on 4 vCPUs (AMD EPYC).", "r²SCAN single point, 11 runs: from 10 s (9 atoms, 275 k-points, light settings) to 45 s (18 atoms, 150 k-points, spin-polarised, light settings) on 4 vCPUs (AMD EPYC), summing to 3.8 min.", "r²SCAN single point, 3 runs (18 atoms, spin-polarised, light settings): from 25 s to 36 s (both of those: 198 k-points) on 16 vCPUs (AMD EPYC), summing to 90 s.", "r²SCAN relaxation (9 atoms, 275 k-points, 5 steps): 21 s on 4 vCPUs (AMD EPYC).", "r²SCAN relaxation (9 atoms, 735 k-points, 6 steps): 18 s on 16 vCPUs (AMD EPYC).", "r²SCAN single point with band energies (9 atoms, 324 k-points, bands at 144 k-points): 13 s on 16 vCPUs (AMD EPYC).", "r²SCAN single point with density of states (9 atoms, 144 k-points, 1,152-point k-mesh for the density of states): 24 s on 4 vCPUs (AMD EPYC).", "r²SCAN+SOC single point with density of states (9 atoms, 144 k-points, 1,152-point k-mesh for the density of states): 22 s on 16 vCPUs (AMD EPYC).", "Together these used 62 vCPU-minutes."]}}